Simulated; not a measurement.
{"formula": "K4AgBr6", "space_group": "P4/mnc", "property": "orbital make-up of the electronic states", "method": {"name": "r²SCAN+rVV10, with Löwdin's projections of the states", "program": "our DFT code", "known_error": "In our tests on 61 crystals, our DFT code and VASP agreed within 0.05 eV on a centre and 1 point on a share nine times in ten, but another choice of orbitals often changes a share by 10 to 60% of itself, and typically moves a centre by 0.1 eV, or by 0.3 for an early metal's d and 0.7 for a metal's p."}, "notes": ["Our DFT code projects the states on free atoms' orbitals, made orthogonal by Löwdin's method, and our own script averages over energy, so counts and shares are approximate.", "A shell's centre is the mean energy of the middle 80% of its filled states, over all its element's atoms, and its marks are the means around their 10% and 90% points. Its count includes its share of the bonds, so a formally empty shell has one too.", "Energies are from the valence-band top, and states are counted down to −12 eV, or −17 for K 3p and Br 4p. A shell may have gaps between its marks, so its centre is a mean and needn't be a level. Weight in a distant band can pull a mark far out, and the centre too.", "The shares of the highest filled and the lowest empty state are means over any states that are degenerate with them. Those within 0.3 eV can differ, since a flatter band nearby can outweigh that state.", "The rest of the states lies in shells that aren't named, such as most elements' outer s, or in no orbital, as between the atoms. Most metals' empty p shells aren't projected on, so their neighbours' counts and shares take in part of that weight.", "These states are calculated without spin–orbit coupling, which would split Br 4p.", "The remaining notes are on the crystal's structure and ground state.", "r²SCAN+rVV10 can choose the wrong magnetic order, or give one to a crystal that really has none."], "caution": "The crystal's structure or ground state is in some doubt; see the notes after the results.", "values": {"filled_shells": {"K 3p": {"electrons_per_atom": 6.0, "centre_eV": -12.43, "lower_mark_eV": -12.6, "upper_mark_eV": -12.3}, "Ag 4d": {"electrons_per_atom": 9.7, "centre_eV": -3.18, "lower_mark_eV": -3.9, "upper_mark_eV": -1.3}, "Br 4p": {"electrons_per_atom": 5.6, "centre_eV": -1.63, "lower_mark_eV": -3.1, "upper_mark_eV": -0.8}}, "shares_within_0.3_eV_of_the_valence_band_top_percent": {"Br 4p": 76, "Ag 4d": 22, "the rest": 2}, "shares_within_0.3_eV_of_the_conduction_band_bottom_percent": {"Br 4p": 73, "Ag 4d": 23, "the rest": 4}, "shares_of_the_highest_filled_state_percent": {"Br 4p": 77, "Ag 4d": 20, "the rest": 3}, "shares_of_the_lowest_empty_state_percent": {"Br 4p": 72, "Ag 4d": 25, "the rest": 3}}, "structure": {"cell": {"a": 8.781, "c": 8.586}, "sites": [["K", "8g", 0.157, 0.657, 0.25], ["Ag", "2a", 0, 0, 0], ["Br", "4e", 0, 0, 0.303], ["Br", "8h", 0.1161, 0.3129, 0]], "relaxed_in": "r²SCAN+rVV10", "starting_structure": "a calculated one from the Alexandria database"}, "ground_state": {"method": "r²SCAN+rVV10", "program": "our DFT code", "energy_above_hull_meV_per_atom": 17, "magnetic_order": "antiferromagnetic"}, "notes_on_the_results": {"notes": ["The highest energy at which K 3p holds most of the states is −12.15 eV, and the next band begins 7.60 eV above that.", "The remaining notes are on the crystal's structure and ground state.", "In r²SCAN+rVV10, a gap as narrow as this crystal's is often half the real one, or less."]}, "run_times": {"this_property": ["Our DFT code, r²SCAN+rVV10 single point with density of states (44 atoms, 36 k-points, 175-point k-mesh for the density of states, spin-polarised): 10 min on 16 vCPUs (Intel Xeon)."]}}